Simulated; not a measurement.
{"formula": "ScTi", "space_group": "Pmmn", "property": "Bader charges", "method": {"name": "r²SCAN, with Bader's analysis of the density", "program": "our DFT code", "known_error": "In our tests on over 100 crystals, our DFT code's and VASP's mean charges of an element differed by 0.01 e in the median, and by about 0.3 e at most, in perchlorates, where our DFT code's match a calculation with all the electrons."}, "notes": ["Sites are numbered by element in the order of the structure's list, and are given only where an element's atoms differ by 0.05 e or more.", "A Bader charge is not an oxidation state: in a salt it's usually smaller, and in an alloy it also counts how the atoms share the space.", "Our own script averages the atoms' charges, and gives any maximum of the density on a bond between two like atoms of a non-metal or metalloid to those atoms.", "Electrons between the atoms, as in an electride, count as an atom's unless the density has a maximum there.", "The remaining notes are on the crystal's structure and ground state.", "r²SCAN can give a metal moments that are too large, or that the real one lacks, and can choose the wrong order."], "caution": "The crystal's structure or ground state is in some doubt; see the notes after the results.", "structure": {"origin_choice": 2, "cell": {"a": 3.112, "b": 4.921, "c": 10.904}, "sites": [["Sc", "2a", 0.25, 0.25, 0.0559], ["Sc", "2b", 0.25, 0.75, 0.2246], ["Ti", "2a", 0.25, 0.25, 0.5314], ["Ti", "2b", 0.25, 0.75, 0.687]], "relaxed_in": "r²SCAN", "starting_structure": "a calculated one from the Open Quantum Materials Database"}, "values": {"mean_charges_e": {"Sc": 0.59, "Ti": -0.59}, "charges_of_unlike_sites_e": {"Sc1": 0.19, "Sc2": 0.99, "Ti1": -0.09, "Ti2": -1.09}, "mean_basin_volumes_Å3": {"Sc": 18.4, "Ti": 23.4}}, "ground_state": {"method": "r²SCAN", "program": "our DFT code", "energy_above_hull_meV_per_atom": 78, "magnetic_order": "antiferromagnetic"}, "notes_on_the_results": {"notes": ["The remaining notes are on the crystal's structure and ground state.", "Another structure of this formula, one from OQMD in space group Pbcm, lies 23 meV per atom below the crystal.", "In its magnetic order, a distortion shifts atoms by up to 0.02 Å, which is averaged out in the structure that is given."]}, "run_times": {"this_property": ["Our DFT code, r²SCAN single point with Bader charges (16 atoms, 288 k-points, spin-polarised): 2.4 min on 16 vCPUs (Intel Xeon)."]}}